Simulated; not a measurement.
{"material": "amorphous SiO₂/largely crystalline HfO₂ with an oxide layer of 50% Dy and 50% Gd", "family": "dipole layers between amorphous silica and largely crystalline hafnia", "design": {"dopant": "Dy", "codopant": "Gd", "share": 50}, "added_cations_1e14_per_cm2": {"Dy": 3.63, "Gd": 3.63}, "method": "Learned potentials made this structure. NEP89 quenched the two films, and PET-MAD relaxed them, and then, with every mass set to 25 u, melted the middle of the stack at 5000 K, held it at 3200 K for 4.5 ps, cooled it to 1400 K in 9 ps and then to 100 K, and relaxed it. r²SCAN in VASP at 420 eV (PAW, Γ point, dipole correction) then relaxed it for up to 12 steps, towards 0.12 eV/Å. Atoms tagged 0 stayed where the potentials put them, and those tagged 2 moved as one body. A threshold shift is the vacuum step of a blank, which is the same stack with a layer of HfO₂, less this stack's. The learned potential is poor for open 4f shells, so it melted Y in place of Dy, and only the DFT relaxation tells the two apart. There Dy is trivalent, with its 4f electrons held in the core, so their levels are left out of the gap. The learned potential is poor for open 4f shells, so it melted Y in place of Gd, and only the DFT relaxation tells the two apart. There Gd is trivalent, with its 4f electrons held in the core, so their levels are left out of the gap. Our DFT code has no PAW file of Eu, Gd or Yb with 4f in the core, so VASP calculated these cells. The undoped ones are our DFT code's.", "check_against_measurements": "This method missed its check: for six elements, differences between mean shifts were 0.32 V off, where 0.25 was allowed and predicting no change gives 0.44. That supports a large change's direction, and not its size. The other quantities are unchecked. Measured with Dy alone, in other stacks: about −0.25 V from a 1 nm cap, of which an unknown share reached the interface (Van Elshocht et al., Journal of Vacuum Science and Technology B 27, 209, 2009). Measured with Gd alone, in other stacks: about −0.35 V from a cap of unknown dose, though +0.11 V without the gate's silicon overlayer (Caraveo-Frescas et al., Applied Physics Letters, 2012).", "limits": "There is no silicon channel, gate metal or fixed charge, and the layer was put at the interface by hand. The potentials have no explicit long-range electrostatics. PET-MAD's energies favour large dipoles more than r²SCAN's do, so it probably exaggerates differences between layers. The slab's free faces can set its gap. The melt's height is fixed by an assumed volume for each oxide, which the added thickness mostly repeats.", "note": "This is one small glass. Its step scatters from glass to glass by 0.6 to 1.2 V, depending on the layer, so only the mean of many is a prediction. A state's shares are of its weight inside VASP's PAW spheres, and another division would give other shares.", "caution": "Some of these results are doubtful; see the notes after them.", "zero_of_the_shifts": "The blank only adds HfO₂ to HfO₂, which should shift nothing, yet its vacuum step lies 0.26 ± 0.05 V from that of the stack with no layer, for an unknown cause. So the zero of these shifts is unsure by about that much, and those from the blank were mostly more negative than the measured ones.", "threshold_shift_of_all_cells_V": {"mean": -0.397, "standard_error": 0.07, "cells": 128, "mean_from_the_stack_with_no_layer": -0.133}, "r2SCAN": {"vacuum_step_hafnia_less_silica_eV": -0.699, "slab_gap_eV": 4.136, "highest_filled_state_shares": {"Si": 0.0, "O": 0.91, "Hf": 0.09, "Gd": 0.0, "Dy": 0.0}, "lowest_empty_state_shares": {"Si": 0.01, "O": 0.19, "Hf": 0.59, "Gd": 0.09, "Dy": 0.12}, "threshold_shift_V": -1.218, "largest_force_left_eV_per_angstrom": 0.094, "dopants": {"Dy": {"effective_coordination_number": 4.9, "oxygen_bond_angstrom": 2.238, "share_of_its_oxygens_on_Si": 0.55, "share_of_its_oxygens_on_Hf": 0.5}, "Gd": {"effective_coordination_number": 5.32, "oxygen_bond_angstrom": 2.303, "share_of_its_oxygens_on_Si": 0.48, "share_of_its_oxygens_on_Hf": 0.57}}, "Si_O_Si_bridges": 41, "oxygens_on_one_Si": 14, "O_O_bonds": 0}, "structure_from_the_learned_potentials": {"cell_angstrom": [10.5, 10.5, 29.0], "elements": "Si Si O O Si O Si O O O O O Si O O O Si O O O O Si O O Si O O O O O Si O O O O O O Si O O Si O O O Si O O O O O O Si O Si O O O Si O Si Si O Si Si Si Si Si O Si O Si O O O O Hf O Hf O O Hf O O Hf Hf Hf O Hf Hf O Hf O O O O O O O O Hf Hf O O O Hf Hf O Hf O O O O O Hf O O Hf Hf O O O Hf O O O O O Hf O O O Hf Hf O O O O Hf Hf Hf O O O O O Gd Gd O O Dy O O O Gd O Gd Dy O O O O O Dy Dy", "tags": "11101100101010010100111100111001100011101110011100100000011110100000011022212222111112112111122221212221221222112112221111211121112221221121212111111111111111111111", "positions_angstrom": [[0.061, 7.142, 11.272], [1.803, 5.031, 10.402], [9.464, 7.501, 10.102], [8.092, 8.083, 7.749], [0.198, 2.725, 9.068], [10.246, 6.005, 12.424], [3.524, 4.917, 7.774], [3.116, 3.634, 6.83], [3.409, 9.395, 15.384], [4.098, 6.416, 5.282], [1.303, 6.566, 10.369], [0.769, 2.7, 5.853], [2.444, 10.495, 14.67], [2.774, 8.664, 6.252], [2.64, 6.227, 7.415], [7.647, 2.125, 9.713], [5.498, 5.743, 5.915], [0.565, 4.036, 9.984], [1.29, 6.825, 5.327], [4.812, 10.078, 5.846], [5.446, 9.277, 10.017], [7.06, 5.464, 9.972], [1.732, 7.638, 14.243], [3.186, 10.44, 10.666], [6.309, 0.128, 6.041], [5.06, 5.32, 7.421], [6.506, 8.755, 12.397], [0.406, 8.473, 12.169], [3.104, 4.695, 9.387], [6.863, 2.955, 7.484], [2.055, 2.389, 6.809], [5.196, 1.422, 9.392], [4.462, 7.399, 11.776], [10.346, 6.828, 7.668], [1.585, 2.335, 8.368], [8.13, 5.674, 8.762], [1.053, 1.13, 12.087], [6.168, 2.284, 13.574], [6.415, 2.666, 11.959], [6.619, 6.899, 5.858], [10.02, 1.213, 11.566], [10.201, 1.465, 9.95], [6.717, 6.961, 10.446], [3.594, 10.123, 8.281], [2.75, 7.057, 6.021], [7.942, 4.604, 11.142], [5.806, 4.501, 9.887], [7.471, 2.983, 14.293], [6.418, 1.572, 5.281], [9.166, 7.465, 5.427], [9.094, 0.104, 12.207], [3.431, 10.082, 6.675], [10.021, 4.987, 5.916], [7.791, 7.989, 6.141], [2.642, 0.963, 6.311], [6.151, 4.342, 5.307], [6.517, 0.387, 7.626], [0.471, 8.57, 13.815], [0.88, 10.02, 14.522], [4.414, 10.466, 9.611], [2.646, 0.888, 11.849], [9.66, 3.036, 7.836], [7.768, 2.95, 11.088], [9.029, 7.041, 8.588], [10.364, 6.546, 6.057], [6.956, 3.012, 5.851], [6.589, 1.735, 8.511], [8.534, 3.008, 5.454], [9.867, 3.431, 6.262], [9.145, 2.63, 11.937], [5.762, 8.087, 11.108], [7.341, 9.453, 5.588], [6.017, 7.487, 23.713], [8.409, 9.236, 21.705], [3.209, 0.486, 23.66], [5.834, 5.941, 15.874], [5.688, 2.237, 21.902], [9.826, 0.483, 22.191], [6.016, 0.487, 23.713], [3.159, 9.238, 21.703], [6.064, 10.104, 16.574], [1.501, 6.279, 16.462], [9.912, 4.102, 20.127], [9.135, 2.413, 19.418], [3.886, 2.79, 15.922], [7.16, 9.236, 23.29], [4.242, 6.361, 17.706], [3.245, 2.027, 19.567], [4.575, 7.487, 22.186], [9.804, 7.578, 20.109], [2.944, 9.233, 19.409], [5.331, 1.442, 16.537], [2.486, 1.387, 15.392], [5.688, 5.736, 21.901], [3.159, 2.238, 21.704], [0.767, 0.483, 23.716], [3.159, 5.74, 21.704], [1.817, 9.01, 17.638], [8.457, 3.988, 23.665], [3.356, 5.704, 19.492], [1.912, 5.734, 23.291], [6.016, 3.988, 23.714], [0.437, 9.235, 21.903], [1.821, 0.508, 19.334], [7.162, 5.736, 23.291], [1.912, 2.234, 23.291], [10.316, 4.639, 15.052], [7.161, 2.236, 23.291], [0.767, 3.985, 23.719], [3.207, 3.986, 23.659], [2.406, 4.094, 15.478], [1.9, 7.167, 19.565], [8.408, 2.238, 21.706], [0.906, 4.269, 16.882], [6.962, 6.771, 17.287], [3.208, 7.487, 23.662], [9.824, 7.484, 22.191], [4.576, 3.988, 22.187], [7.486, 2.687, 18.602], [7.542, 5.884, 14.837], [6.248, 8.688, 15.196], [0.193, 5.913, 19.512], [0.436, 5.735, 21.904], [4.353, 7.509, 20.081], [7.797, 0.416, 16.044], [9.43, 8.818, 17.73], [0.436, 2.235, 21.906], [2.898, 7.651, 16.506], [1.729, 4.702, 18.784], [9.478, 0.405, 19.748], [0.768, 7.484, 23.716], [1.913, 9.233, 23.29], [9.824, 3.984, 22.192], [6.821, 9.506, 18.332], [8.458, 7.487, 23.666], [8.458, 0.485, 23.663], [10.294, 2.459, 17.682], [5.808, 7.721, 18.662], [4.576, 0.488, 22.188], [8.463, 8.997, 19.541], [5.687, 9.237, 21.9], [4.31, 0.419, 19.975], [8.408, 5.739, 21.706], [4.337, 8.993, 17.854], [9.871, 5.512, 17.74], [4.597, 8.539, 13.645], [8.778, 4.688, 13.514], [3.114, 10.48, 13.167], [4.803, 3.114, 13.896], [4.449, 3.967, 11.506], [7.148, 7.596, 20.01], [4.196, 6.751, 15.003], [3.369, 2.262, 11.646], [0.314, 0.063, 17.708], [6.103, 0.709, 13.788], [1.647, 5.49, 13.974], [9.032, 7.05, 16.382], [2.405, 4.822, 11.909], [4.162, 3.906, 20.042], [5.546, 4.079, 16.352], [9.528, 8.246, 14.499], [3.02, 2.673, 17.723], [7.266, 2.548, 16.51], [7.837, 9.813, 13.784]]}, "structure_after_r2SCAN": {"cell_angstrom": [10.5, 10.5, 29.0], "elements": "Si Si O O Si O Si O O O O O Si O O O Si O O O O Si O O Si O O O O O Si O O O O O O Si O O Si O O O Si O O O O O O Si O Si O O O Si O Si Si O Si Si Si Si Si O Si O Si O O O O Hf O Hf O O Hf O O Hf Hf Hf O Hf Hf O Hf O O O O O O O O Hf Hf O O O Hf Hf O Hf O O O O O Hf O O Hf Hf O O O Hf O O O O O Hf O O O Hf Hf O O O O Hf Hf Hf O O O O O Gd Gd O O Dy O O O Gd O Gd Dy O O O O O Dy Dy", "tags": "11101100101010010100111100111001100011101110011100100000011110100000011022212222111112112111122221212221221222112112221111211121112221221121212111111111111111111111", "positions_angstrom": [[0.088, 7.246, 11.201], [1.79, 5.077, 10.366], [9.455, 7.569, 10.07], [8.092, 8.083, 7.749], [0.2, 2.74, 9.062], [10.26, 6.144, 12.371], [3.524, 4.917, 7.774], [3.116, 3.634, 6.83], [3.464, 9.621, 15.302], [4.098, 6.416, 5.282], [1.298, 6.616, 10.29], [0.769, 2.7, 5.853], [2.429, 10.705, 14.654], [2.774, 8.664, 6.252], [2.64, 6.227, 7.415], [7.656, 2.124, 9.695], [5.498, 5.743, 5.915], [0.559, 4.059, 9.972], [1.29, 6.825, 5.327], [4.812, 10.078, 5.846], [5.48, 9.297, 9.959], [7.048, 5.476, 9.952], [1.816, 7.915, 14.117], [3.254, 10.45, 10.728], [6.309, 0.128, 6.041], [5.06, 5.32, 7.421], [6.546, 8.804, 12.328], [0.461, 8.609, 12.041], [3.091, 4.721, 9.37], [6.863, 2.955, 7.484], [2.055, 2.389, 6.809], [5.193, 1.432, 9.369], [4.492, 7.432, 11.697], [10.346, 6.828, 7.668], [1.585, 2.335, 8.368], [8.13, 5.674, 8.762], [1.042, 1.23, 12.029], [6.1, 2.282, 13.472], [6.363, 2.633, 11.865], [6.619, 6.899, 5.858], [10.002, 1.256, 11.535], [10.181, 1.474, 9.92], [6.754, 6.986, 10.403], [3.594, 10.123, 8.281], [2.75, 7.057, 6.021], [7.907, 4.619, 11.13], [5.782, 4.534, 9.862], [7.379, 3.04, 14.171], [6.418, 1.572, 5.281], [9.166, 7.465, 5.427], [9.108, 0.143, 12.209], [3.431, 10.082, 6.675], [10.021, 4.987, 5.916], [7.791, 7.989, 6.141], [2.642, 0.963, 6.311], [6.151, 4.342, 5.307], [6.517, 0.387, 7.626], [0.5, 8.77, 13.688], [0.875, 10.214, 14.428], [4.427, 10.477, 9.6], [2.635, 1.037, 11.759], [9.66, 3.036, 7.836], [7.742, 2.966, 11.061], [9.029, 7.041, 8.588], [10.364, 6.546, 6.057], [6.956, 3.012, 5.851], [6.589, 1.735, 8.511], [8.534, 3.008, 5.454], [9.867, 3.431, 6.262], [9.127, 2.66, 11.904], [5.806, 8.114, 11.048], [7.341, 9.453, 5.588], [6.156, 7.762, 23.482], [8.549, 9.511, 21.475], [3.349, 0.762, 23.43], [5.827, 6.164, 15.749], [5.827, 2.512, 21.671], [9.966, 0.758, 21.96], [6.156, 0.763, 23.482], [3.299, 9.513, 21.473], [5.969, 10.257, 16.423], [1.647, 6.442, 16.289], [10.026, 4.358, 19.92], [9.229, 2.671, 19.249], [3.842, 2.982, 15.796], [7.3, 9.511, 23.06], [4.361, 6.594, 17.519], [3.369, 2.291, 19.386], [4.714, 7.762, 21.956], [9.963, 7.883, 19.892], [3.063, 9.476, 19.226], [5.243, 1.615, 16.445], [2.348, 1.488, 15.569], [5.827, 6.011, 21.67], [3.298, 2.513, 21.473], [0.907, 0.759, 23.486], [3.298, 6.015, 21.473], [1.93, 9.233, 17.485], [8.597, 4.263, 23.434], [3.483, 5.961, 19.312], [2.052, 6.009, 23.06], [6.156, 4.263, 23.484], [0.577, 9.511, 21.672], [1.986, 0.77, 19.122], [7.301, 6.011, 23.061], [2.052, 2.51, 23.06], [10.3, 4.891, 15.03], [7.301, 2.511, 23.061], [0.906, 4.26, 23.488], [3.347, 4.262, 23.428], [2.352, 4.184, 15.28], [2.058, 7.451, 19.361], [8.548, 2.513, 21.476], [0.989, 4.45, 16.804], [7.053, 6.873, 17.16], [3.348, 7.762, 23.432], [9.964, 7.76, 21.961], [4.715, 4.263, 21.956], [7.583, 2.923, 18.432], [7.499, 6.02, 14.691], [6.203, 8.743, 15.147], [0.315, 6.188, 19.36], [0.576, 6.01, 21.674], [4.501, 7.754, 19.883], [7.69, 0.588, 15.86], [9.522, 9.048, 17.491], [0.576, 2.51, 21.675], [2.978, 7.846, 16.388], [1.835, 4.996, 18.668], [9.599, 0.667, 19.527], [0.908, 7.76, 23.485], [2.053, 9.509, 23.059], [9.964, 4.26, 21.961], [6.914, 9.711, 18.117], [8.597, 7.762, 23.435], [8.598, 0.76, 23.433], [10.42, 2.734, 17.547], [5.975, 7.933, 18.5], [4.716, 0.763, 21.957], [8.605, 9.27, 19.298], [5.826, 9.513, 21.67], [4.455, 0.704, 19.764], [8.548, 6.014, 21.475], [4.451, 9.201, 17.699], [10.008, 5.774, 17.612], [4.553, 8.742, 13.496], [8.786, 4.787, 13.47], [3.132, 10.842, 13.179], [4.706, 3.094, 13.749], [4.425, 4.056, 11.494], [7.327, 7.852, 19.811], [4.179, 6.916, 14.84], [3.271, 2.404, 11.336], [0.478, 0.355, 17.45], [6.002, 0.703, 13.712], [1.66, 5.732, 13.905], [9.077, 7.195, 16.256], [2.398, 4.916, 11.869], [4.305, 4.175, 19.833], [5.474, 4.271, 16.133], [9.574, 8.375, 14.365], [3.01, 3.045, 17.588], [7.161, 2.702, 16.391], [7.828, 9.868, 13.76]]}, "notes_on_the_results": {"known_limit": "Where our DFT code holds a lanthanide's 4f shell in the core, it uses pslibrary's PAW files with an added f projector. That projector was set by agreement with VASP, so a repeat in VASP isn't wholly independent. "}, "run_times": ["melt and quench of 2 cells with the learned potential PET-MAD, 64 runs (164 atoms): 2,118 to 5,476 s each on 4 vCPUs (AMD EPYC, Intel Xeon).", "r²SCAN relaxation in VASP, 128 runs (164 atoms): 1,031 to 5,583 s each on 16 vCPUs (AMD EPYC, Intel Xeon).", "HSE06 single point in VASP, 4 runs (164 atoms): 1,487 to 2,239 s each on 16 vCPUs (AMD EPYC)."]}